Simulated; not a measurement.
{"formula": "La2Sc2O5", "space_group": "Imma", "property": "orbital make-up of the electronic states", "method": {"name": "r²SCAN, with Löwdin's projections of the states", "program": "our DFT code", "known_error": "In our tests on 61 crystals, our DFT code and VASP agreed within 0.05 eV on a centre and 1 point on a share nine times in ten, but another choice of orbitals often changes a share by 10 to 60% of itself, and typically moves a centre by 0.1 eV, or by 0.3 for an early metal's d and 0.7 for a metal's p."}, "notes": ["Our DFT code projects the states on free atoms' orbitals, made orthogonal by Löwdin's method, and our own script averages over energy, so counts and shares are approximate.", "A shell's centre is the mean energy of the middle 80% of its filled states, over all its element's atoms, and its marks are the means around their 10% and 90% points. Its count includes its share of the bonds, so a formally empty shell has one too.", "What a shell has below the lowest energy that is counted, as in the 2s bands of N, O and F, is left out, so its count can be short.", "Energies are from the Fermi level, and states are counted down to −12 eV. A shell may have gaps between its marks, so its centre is a mean and needn't be a level. Weight in a distant band can pull a mark far out, and the centre too.", "Densities of states are of both spins, and are converged to about 5%, except beside narrow peaks and in dips. Those at the Fermi level are averaged over about 0.1 eV, so beside a steep edge they take in its tail.", "The rest of the states lies in shells that aren't named, such as most elements' outer s, or in no orbital, as between the atoms. Most metals' empty p shells aren't projected on, so their neighbours' counts and shares take in part of that weight.", "The d shells of La and Sc are wide enough to take in part of the neighbours' states, so their weight in the filled states and at the Fermi level can be too high.", "The f shell of La is empty in the free atom, so its count is mixed in from other states, and its weight in the filled states and at the Fermi level depends much on the projection."], "caution": "The crystal's structure or ground state is in some doubt; see the notes after the results.", "structure": {"cell": {"a": 5.679, "b": 16.075, "c": 5.738}, "sites": [["La", "8h", 0, 0.1278, 0.4915], ["Sc", "4a", 0, 0, 0], ["Sc", "4e", 0, 0.25, 0.9809], ["O", "4c", 0.25, 0.25, 0.25], ["O", "8g", 0.25, 0.0313, 0.25], ["O", "8h", 0, 0.1257, 0.9067]], "relaxed_in": "r²SCAN", "starting_structure": "a calculated one from the Alexandria database"}, "values": {"filled_shells": {"La 5d": {"electrons_per_atom": 1.4, "centre_eV": -4.74, "lower_mark_eV": -6.8, "upper_mark_eV": -0.5}, "La 4f": {"electrons_per_atom": 0.2, "centre_eV": -3.62, "lower_mark_eV": -6.2, "upper_mark_eV": -0.3}, "Sc 3d": {"electrons_per_atom": 1.3, "centre_eV": -5.3, "lower_mark_eV": -6.8, "upper_mark_eV": -0.6}, "O 2p": {"electrons_per_atom": 4.9, "centre_eV": -5.6, "lower_mark_eV": -6.7, "upper_mark_eV": -4.4}}, "states_at_the_fermi_level_per_eV_per_atom": 0.044, "mean_states_per_eV_per_atom_in_ranges_from_the_fermi_level": {"−1.5 to 0 eV": 0.15, "−0.3 to 0 eV": 0.11, "0 to 0.3 eV": 0.081, "0 to 1.5 eV": 0.68}, "shares_at_the_fermi_level_percent": {"Sc 3d": 34, "La 5d": 32, "La 4f": 18, "O 2p": 9, "the rest": 7}, "states_at_the_fermi_level_per_eV_per_atom_of_its_element": {"La 5d": 0.063, "La 4f": 0.036, "Sc 3d": 0.068, "O 2p": 0.007}}, "ground_state": {"method": "r²SCAN", "program": "our DFT code", "energy_above_hull_meV_per_atom": 88, "magnetic_order": "none"}, "notes_on_the_results": {"notes": ["Within 1.5 eV of the Fermi level the density of states, per eV and atom and averaged over about 0.1 eV, is highest (3.23) at the upper end of that range. Within 1.5 eV of the Fermi level it is lowest (0.009) at the lower end of that range.", "The remaining notes are on the crystal's structure and ground state.", "The ground state's bands, in r²SCAN, touch or overlap only slightly, and that functional can close a real gap."]}, "run_times": {"this_property": ["Our DFT code, r²SCAN single point with density of states (18 atoms, 7×7×7 k-mesh, 12×12×12 k-mesh for the density of states): 59 s on 16 vCPUs (AMD EPYC)."]}}